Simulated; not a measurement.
{"film": "amorphous In–Ga–Zn oxide (In:Ga:Zn = 3:1:1)", "defect": "a proton", "series": "Protons in whole cells of amorphous In–Ga–Zn oxides, from film to film", "method": "Plane-wave PAW DFT in our DFT code, at the one k-point (¼, ¼, ¼) and at the film's own fixed lattice. r²SCAN found the structures, with the middle of a smooth cutoff at 330 eV in the searches and then at 540 eV. HSE06, DD-PBE0 and HISS are single points at those structures, at 510 eV. DD-PBE0 has 1/ε∞ = 0.26 of exact exchange, by the film's calculated ε∞, and HISS is a double range-separated hybrid. An even number of electrons was relaxed without spin, and then tested for a lower magnetic state in r²SCAN, but not in the hybrids. \"HSE06, relaxed\" has each structure converged again in HSE06. The search alone was at the k-point (½, ½, ½). A site is named by the metals about its O in the perfect film. The proton was relaxed from three starts on every O, and from more on the lower ones, with no anneal of the film. The hydride was relaxed in holes throughout the cell, and again about the lowest. A minimum or a hop wasn't kept if its atoms that move over 0.5 Å are 20 or more, and form a chain across the cell, and so join their own images. A glass can relax for good when it's disturbed. So at low or limiting minima the defect was undone and the film relaxed, and any gain of over 0.05 eV was added back there, and at each minimum that is nearer to that film than to the first. That test can miss a gain, so a low site may still owe some of its depth to one. It can also find a gain that a form hadn't taken, which puts that form too high. At −1, H was also searched throughout the cell as a hydroxyl beside two electrons that metals trap, mostly by drawing two metals together as the O between them made way. That search was at (¼, ¼, ¼), and passed over any form whose undoing left the glass itself lower. Each such form has its own correction for images. It had no hops, so how fast it arises is unknown. Hops between those minima were then tried in rounds, the likeliest to carry the flow first, by nudged elastic bands or from guessed saddles, and each saddle was converged and relaxed down both sides. It gets the lesser of their gains, and lies no lower than either. A converged elastic band also joins its own ends, at its top, and a low one that failed to was run longer, with twice the images. A band can step over a narrow saddle or a gain, or pass through a minimum or a hop that spans the cell, and so may join its ends too low. The search paired only minima whose O lie within 3.5 Å in the perfect film, and tried at most two hops between two O. But the film can shift two O together, so a last stage also allowed pairs whose O lie further apart, and any hop that was guessed to be low. It tried those that were likely to lower the way across, in up to six rounds. The long-range barrier is the top of the lowest way that was found from a site to its own periodic image, over the cell's lowest site, without the zero-point energy. The diffusivity D is that of one defect in equilibrium on the whole periodic network, as the mean of three axes. The search aims at the lowest way in any direction, so D is often that of one channel, which repeats from cell to cell. Rates are from harmonic transition-state theory with quantum modes and no thermal expansion, times Skodje and Truhlar's tunnelling factor for a parabolic barrier. A prefactor is one saddle's rate divided by exp(−barrier/kT), so it includes the zero-point energy, which the barrier leaves out. Every method's rate has r²SCAN's prefactor, in which any other mode within 15 cm⁻¹ of zero counts as 15. The modes are the whole cell's, at the search's settings. A site's share of the time includes its vibrations' free energy, and a rate from the lowest site counts only for that site's share. Only the sites and saddles that matter most were converged at 540 eV, and have their own hybrids and modes. The rest keep the search's energies, moved as those moved on average, though a hybrid can reorder them by a few tenths of an eV. A linear fit of ours, of the hybrids' energies to interatomic distances, then picked any further minima of charge +1 that a hybrid might put under the lowest, and up to three of those were converged too. One was passed over if it lay in another relaxed film, or if its own or a neighbour's undoing showed a gain in r²SCAN, or by that fit one of over half its depth in a hybrid. No value is the fit's. It also picked saddles to converge, where their assumed heights made a hybrid's way across seem too low or too high. A step's free energy is never taken as lower than that of either end. Where unconverged minima more than halved D in that way, the weightiest were converged too. A missed hop would make D too low, and a missed deeper site too high. A real film also has rarer and deeper sites than one cell, and other defects that trap, so fewer defects should move more slowly there. A formation energy has the Fermi level at the same method's conduction edge, with the atoms at rest, counts O from ½O₂ and H from ½H₂, and has Kumagai and Oba's correction for a charge's images, as the mean over the cell's converged structures at that charge. The level is the Fermi level at which the lowest forms that were found at the two charges tie, wherever they lie in the cell. It's counted from that edge, so one in the gap is negative. D at the edge is for the Fermi level at the conduction edge, if the proton freely becomes the cell's lowest hydride or, where that was searched, its lowest hydroxyl beside two trapped electrons, which are assumed not to move. It counts H's own three modes in each. A hydride can in fact hop, which may raise it by several decades where the (+1/−1) level is in the gap, while a lower form at −1 would lower it. In, Ga and Zn count as bonded to O within 2.65, 2.35 and 2.5 Å, and to H within 2.45, 2.2 and 2.25. A bond to O is broken or made if it passes that by 0.15 Å on both sides.", "film's_making": "The film is modelled by 8 cubic, periodic and stoichiometric cells of 168 atoms, with no surface and no hydrogen of their own. A learned potential cooled each from a melt, at 10 K/ps from 1,900 to 700 K, at no pressure. r²SCAN relaxed the cells to zero pressure, though a cube keeps a shear stress of about 1 GPa, and aged them: it put a vacancy (neutral, and +2) or a proton at each O, or a hydride beside each metal atom, relaxed, undid that and relaxed again, and kept any form that was over 0.04 eV lower with no O–O or metal–metal bond. A wider search can still find lower ones. A sputtered or ALD film isn't made so, and its structure may differ.", "known_errors": "In six cells of different compositions, r²SCAN's search went on with more starts at every O and about 70% more hops, but within its limits on which minima it pairs. That moved the barrier by at most 0.04 eV (3%), and D at 300 °C by at most 0.4 of a decade. An anneal by a learned potential, of 32 ps at up to 900 K, then led to a deeper site in two, by 0.12 and 0.18 eV (9 and 15% of the barrier, and about a decade in D), or in all six, by up to 0.5, if changes that span the cell count. In 14 cells the lowest site and the two weightiest saddles were converged again in a cell eight times as large, in r²SCAN at the lower cutoff and with no new search. The heights of 27 saddles moved by 0.12 eV (root mean square; 9% of the mean barrier), and by up to 0.3, while 1 didn't converge. None of those cells was of lowered density. Some of a site's depth in a hybrid may be a gain of the film's that r²SCAN lacks. The remaining tests were of single hops in such films. At the full cutoff and with opposite finite differences, 12 hops' r²SCAN prefactors moved by 0.08 of a decade (root mean square; 20%), but the harmonic approximation itself wasn't tested. At the same structures, 31 r²SCAN barriers differed in VASP by 0.05 eV (root mean square; 6%). Against the RPA at the same structures, 36 barriers of defects with H were on average 12% lower in r²SCAN, and 7 to 8% in HSE06 and DD-PBE0, while HISS's scattered by 12%. For 24 of bare vacancies, the root mean square difference was 5% in HSE06 and DD-PBE0, 10% in r²SCAN and 14% in HISS.", "lab_check": "For H⁺ in crystalline In₂O₃, HSE06's diffusivity at 450 °C was 6 times the measured one, within our bar of 30 times, but its activation energy was 44% (0.21 eV) too high, which misses our bar of 25%. In amorphous InGaZnO₄, HSE06's diffusivity (a geometric mean of eight cells) was off from four measured ones by a factor of 12 (from the logarithms' root mean square), within the bar of 30, being about 12 times too low at 100 °C and 19 times too high at 400. Its activation energy was 54% (0.44 eV) over the slope through those four, which misses the bar of 25%, and the other methods' were 46 to 68% over. The search was widened after the first comparison, in which HSE06 had a factor of 14 and 61%. The four are from one study, by way of a later paper's figure, of films rich in H whose ratio we took to be 1:1:1, and don't lie on one line: deuterium's slope up to 200 °C is 0.89 eV, and H's from 300 °C is 1.29. In crystalline ZnO, where we set no bar as measured slopes disagree, HSE06's diffusivity at 300 °C was about 85 times two measured ones, which traps may lower. Models of films' anneals and transistors' drift that were built on like calculations have missed their tests against measurements.", "cell": {"name": "cell 6", "atoms": "In42 Ga14 Zn14 O98", "side_Å": 13.04, "film's_density_g/cm³": 6.27, "defects_per_cm³": "5e+20"}, "search": "438 relaxations and 377 tried hops (17 of them in the last stage) gave 335 minima and 279 saddles that were kept. Of those, 7 sites and 14 tops were converged at 540 eV and kept, which in r²SCAN at 300 °C have 100% of the defect's time and 59% of the resistance. The main ones are given.", "lowest_sites": [{"site": "O 161 (In2Zn2)", "hydrogen": [{"nearest_O_Å": 0.992, "next_O_Å": 1.74, "between_those_O_Å": 2.73, "nearest_O's_metals": "Zn at 1.98 Å (5 O), In at 2.12 Å (6 O), In at 2.58 Å (6 O)", "Bader_charge_e": 0.61}], "film's_change": {"furthest_move": "Zn by 1.69 Å", "move_over_0.5_Å": "1 Zn", "bonds_broken": "2 Zn–O", "bonds_made": "1 In–O and 3 Zn–O"}, "over_the_lowest_eV": {"r²SCAN": 0.0, "HSE06": 0.06, "DD-PBE0": 0.06, "HISS": 0.19, "HSE06, relaxed": 0.04}, "share_of_the_defect's_time_in_r²SCAN": {"100 °C": "87%", "400 °C": "66%"}}, {"site": "O 92 (InZn2)", "hydrogen": [{"nearest_O_Å": 0.995, "next_O_Å": 1.84, "between_those_O_Å": 2.83, "nearest_O's_metals": "Zn at 1.99 Å (4 O), Zn at 2.15 Å (4 O), In at 2.25 Å (5 O)", "Bader_charge_e": 0.62}], "film's_change": {"furthest_move": "O by 0.79 Å", "move_over_0.5_Å": "1 O"}, "over_the_lowest_eV": {"r²SCAN": 0.04, "HSE06": 0.0, "DD-PBE0": 0.0, "HISS": 0.0, "HSE06, relaxed": 0.0}, "share_of_the_defect's_time_in_r²SCAN": {"100 °C": "3%", "400 °C": "6%"}}], "lowest_way_across_in_r²SCAN": {"steps": 30, "sites": "O 116 (InGaZn), O 157 (In3Zn), O 81 (In2Ga), O 138 (In2Ga), O 83 (In2GaZn), O 118 (In3Zn), O 96 (In2Ga), O 93 (In3Zn), O 92 (InZn2), O 105 (In3), O 164 (In3), O 131 (In3), O 117 (In2Zn), O 152 (In2Zn2), O 139 (In3Zn), O 151 (In2Zn2), O 116 (InGaZn)"}, "limiting_steps": [{"step": "the proton moves to another O", "top": "a saddle", "sites": ["In2Zn2", "InGaZn"], "H_moves_Å": 1.91, "film's_change": {"furthest_move": "O by 0.55 Å", "move_over_0.5_Å": "1 O"}, "hydrogen": [{"nearest_O_Å": 1.261, "next_O_Å": 1.27, "between_those_O_Å": 2.45, "nearest_O's_metals": "Zn at 1.95 Å (4 O), In at 2.20 Å (6 O), In at 2.21 Å (6 O)", "Bader_charge_e": 0.59}], "atoms_within_3.5_Å_of_the_moving_H_xyz": "H 0.00 0.00 0.00; O -0.84 0.20 -0.92; O 0.58 0.35 1.07; In -0.95 1.80 0.58; Zn 0.32 -0.07 -2.46; O 0.14 -2.41 0.58; Ga 1.09 -1.39 1.87; O 1.91 0.77 -1.84; Zn 2.61 0.99 1.16; O -2.82 0.76 0.90; O 2.90 -0.91 0.78; O 1.33 -1.87 -2.18; O 0.69 3.13 -0.25; In -2.99 -0.22 -1.22; Ga 0.79 -3.19 -0.92; In -1.79 -2.56 1.41; Ga 2.10 2.45 -1.30", "imaginary_wavenumber_cm⁻¹": 1331, "over_the_lowest_site_eV": {"r²SCAN": 1.48, "HSE06": 1.47, "DD-PBE0": 1.48, "HISS": 1.58, "HSE06, relaxed": 1.48}, "prefactor_from_r²SCAN's_lowest_site_THz": {"100 °C": 41.0, "200 °C": 12.0, "300 °C": 6.4, "400 °C": 4.3}, "share_of_the_network's_resistance_in_r²SCAN": {"100 °C": "34%", "400 °C": "11%"}, "sets_the_barrier_in": ["r²SCAN"]}, {"step": "the proton moves to another O", "top": "a saddle", "sites": ["In2GaZn", "In2Ga"], "H_moves_Å": 2.22, "film's_change": {"furthest_move": "O by 0.47 Å", "bonds_broken": "1 Zn–O", "bonds_made": "1 In–O"}, "hydrogen": [{"nearest_O_Å": 1.226, "next_O_Å": 1.28, "between_those_O_Å": 2.5, "nearest_O's_metals": "Ga at 1.90 Å (4 O), In at 2.20 Å (6 O), In at 2.38 Å (6 O)", "Bader_charge_e": 0.61}], "atoms_within_3.5_Å_of_the_moving_H_xyz": "H 0.00 0.00 0.00; O 0.32 -1.18 0.11; O -0.15 1.25 -0.24; Ga -0.66 -1.69 -1.43; In 1.95 1.40 0.05; Ga -1.71 1.87 0.89; O 2.31 -0.05 -1.49; O -2.32 -1.20 -0.87; O -1.01 1.03 2.38; In 0.06 -2.34 1.95; In 2.65 -1.61 -0.12; Zn 0.28 2.52 -1.96; O -0.07 -1.08 -3.02; O 3.11 0.05 1.30; O -2.12 -1.81 1.94; O 0.93 -0.84 3.23", "over_the_lowest_site_eV": {"r²SCAN": 1.47, "HSE06": 1.45, "DD-PBE0": 1.46, "HISS": 1.5, "HSE06, relaxed": 1.46}, "share_of_the_network's_resistance_in_r²SCAN": {"100 °C": "20%", "400 °C": "9%"}, "sets_the_barrier_in": ["HSE06", "HSE06, relaxed"]}, {"step": "the proton moves to another O", "top": "a saddle", "sites": ["InGa2", "In2Ga"], "H_moves_Å": 2.68, "film's_change": {"furthest_move": "O by 0.83 Å", "move_over_0.5_Å": "1 O", "bonds_made": "1 Ga–O"}, "hydrogen": [{"nearest_O_Å": 1.172, "next_O_Å": 1.34, "between_those_O_Å": 2.38, "nearest_O's_metals": "Ga at 2.11 Å (4 O), In at 2.12 Å (5 O), In at 2.27 Å (5 O)", "Bader_charge_e": 0.6}], "atoms_within_3.5_Å_of_the_moving_H_xyz": "H 0.00 0.00 0.00; O -0.23 0.03 1.15; O 0.74 0.58 -0.96; Ga 1.52 1.09 0.61; In -2.30 0.49 1.04; O -2.62 -1.21 -0.50; In 0.09 0.41 -2.98; O -1.68 1.26 -2.23; O 2.95 -0.06 0.92; O 1.18 2.45 1.75; In -0.18 -1.39 2.92; O -1.09 -2.63 1.59; O -0.20 -1.63 -2.98", "imaginary_wavenumber_cm⁻¹": 1102, "over_the_lowest_site_eV": {"r²SCAN": 1.64, "HSE06": 1.58, "DD-PBE0": 1.59, "HISS": 1.62, "HSE06, relaxed": 1.58}, "prefactor_from_r²SCAN's_lowest_site_THz": {"100 °C": 35.0, "200 °C": 16.0, "300 °C": 11.0, "400 °C": 7.9}, "share_of_the_network's_resistance_in_r²SCAN": {"100 °C": "1%", "400 °C": "8%"}}, {"step": "the proton turns on its O", "top": "a saddle", "sites": ["In3Zn"], "H_moves_Å": 1.05, "film's_change": {"furthest_move": "O by 0.51 Å", "move_over_0.5_Å": "1 O", "bonds_broken": "1 In–O", "bonds_made": "1 In–O"}, "hydrogen": [{"nearest_O_Å": 0.977, "next_O_Å": 1.89, "between_those_O_Å": 2.77, "nearest_O's_metals": "In at 2.16 Å (6 O), In at 2.21 Å (6 O), Zn at 2.24 Å (5 O)", "Bader_charge_e": 0.58}], "atoms_within_3.5_Å_of_the_moving_H_xyz": "H 0.00 0.00 0.00; O 0.72 -0.47 -0.48; O -1.13 0.10 1.51; Zn -0.65 -1.77 0.74; O -2.07 0.10 -1.10; In -0.81 1.71 -1.62; In 2.57 0.58 -0.85; Ga -2.67 0.55 0.58; In 0.82 1.95 1.87; O -0.22 2.84 0.24; O -1.05 -2.57 -1.14; In 0.91 -2.07 -1.97; O 1.23 1.83 -2.04; O 2.59 1.77 0.88; O 0.68 -2.90 1.61", "imaginary_wavenumber_cm⁻¹": 188, "over_the_lowest_site_eV": {"r²SCAN": 1.6, "HSE06": 1.46, "DD-PBE0": 1.45, "HISS": 1.36, "HSE06, relaxed": 1.48}, "prefactor_from_r²SCAN's_lowest_site_THz": {"100 °C": 0.94, "200 °C": 1.2, "300 °C": 1.3, "400 °C": 1.4}, "share_of_the_network's_resistance_in_r²SCAN": {"100 °C": "0%", "400 °C": "1%"}, "sets_the_barrier_in": ["DD-PBE0"]}, {"step": "the proton turns on its O", "top": "a saddle", "sites": ["InGaZn"], "H_moves_Å": 2.58, "film's_change": {"furthest_move": "O by 1.15 Å", "move_over_0.5_Å": "1 O", "bonds_broken": "1 In–O"}, "hydrogen": [{"nearest_O_Å": 0.982, "next_O_Å": 1.9, "between_those_O_Å": 2.71, "nearest_O's_metals": "Ga at 1.85 Å (4 O), Zn at 2.07 Å (4 O)", "Bader_charge_e": 0.58}], "atoms_within_3.5_Å_of_the_moving_H_xyz": "H 0.00 0.00 0.00; O 0.91 -0.25 -0.28; O -1.65 -0.85 0.39; Zn -0.41 -1.77 -0.77; Ga 1.65 1.28 0.45; O 0.15 1.80 1.43; O -1.11 1.78 -1.25; In -1.46 0.30 2.22; O -1.06 -1.14 -2.47; Zn -2.34 0.32 -1.75; Ga 0.45 2.20 -2.10; O 1.95 2.40 -0.98; O 0.83 -3.17 -0.34; O 0.09 -0.71 3.23; O 2.90 0.75 1.58; In -1.28 3.19 0.40", "imaginary_wavenumber_cm⁻¹": 198, "over_the_lowest_site_eV": {"r²SCAN": 1.6, "HSE06": 1.51, "DD-PBE0": 1.5, "HISS": 1.38, "HSE06, relaxed": 1.52}, "prefactor_from_r²SCAN's_lowest_site_THz": {"100 °C": 0.23, "200 °C": 0.35, "300 °C": 0.43, "400 °C": 0.5}, "share_of_the_network's_resistance_in_r²SCAN": {"100 °C": "0%", "400 °C": "0%"}, "sets_the_barrier_in": ["HISS"]}], "long-range_barrier_eV": {"r²SCAN": 1.48, "HSE06": 1.45, "DD-PBE0": 1.45, "HISS": 1.38, "HSE06, relaxed": 1.47}, "its_range_across_methods": {"eV": 0.1, "percent_of_their_mean": 7}, "that_barrier_plus_the_lowest_site's_formation_energy_eV": {"r²SCAN": -0.05, "HSE06": 0.16, "DD-PBE0": 0.5, "HISS": 0.49, "HSE06, relaxed": 0.21}, "level_(+1/−1)_between_the_lowest_forms,_with_H⁻_alone_at_−1,_from_the_conduction_edge_eV": {"r²SCAN": 1.36, "HSE06": 1.19, "DD-PBE0": 0.85, "HISS": 0.8, "HSE06, relaxed": 1.16}, "that_level_with_the_lower_of_H⁻_and_a_hydroxyl_beside_two_trapped_electrons_eV": {"r²SCAN": 0.89, "HSE06": 0.65, "DD-PBE0": 0.32, "HISS": 0.33, "HSE06, relaxed": 0.61}, "methods_agree_on_that_one's_sign": true, "note_on_it": "In r²SCAN it rests on a shallow trap, whose electrons the band may take in a larger cell.", "diffusivity": {"100 °C": {"log10_of_D_in_cm²/s": {"r²SCAN": -20.6, "HSE06": -19.9, "DD-PBE0": -20.0, "HISS": -20.3, "HSE06, relaxed": -20.1}, "range_in_decades": 0.7, "log10_of_D_at_the_edge": "the same", "proton's_over_deuteron's_in_r²SCAN": 4.6}, "200 °C": {"log10_of_D_in_cm²/s": {"r²SCAN": -16.8, "HSE06": -16.3, "DD-PBE0": -16.3, "HISS": -16.4, "HSE06, relaxed": -16.3}, "range_in_decades": 0.5, "log10_of_D_at_the_edge": "the same", "proton's_over_deuteron's_in_r²SCAN": 2.6}, "300 °C": {"log10_of_D_in_cm²/s": {"r²SCAN": -14.3, "HSE06": -13.8, "DD-PBE0": -13.9, "HISS": -13.9, "HSE06, relaxed": -13.8}, "range_in_decades": 0.5, "log10_of_D_at_the_edge": "the same", "proton's_over_deuteron's_in_r²SCAN": 2.1}, "400 °C": {"log10_of_D_in_cm²/s": {"r²SCAN": -12.5, "HSE06": -12.1, "DD-PBE0": -12.1, "HISS": -12.1, "HSE06, relaxed": -12.0}, "range_in_decades": 0.5, "log10_of_D_at_the_edge": "the same", "proton's_over_deuteron's_in_r²SCAN": 1.8}}, "Arrhenius_fit_of_D": {"activation_energy_eV": {"r²SCAN": 1.35, "HSE06": 1.31, "DD-PBE0": 1.31, "HISS": 1.37, "HSE06, relaxed": 1.34}, "log10_of_D0_in_cm²/s": {"r²SCAN": -2.4, "HSE06": -2.3, "DD-PBE0": -2.3, "HISS": -1.8, "HSE06, relaxed": -2.1}}, "notes": ["The defect was undone at 82 minima of charge +1, and the film gained under 0.05 eV at each.", "At 1 of these sites and saddles the modes failed, or didn't suit a minimum or a saddle, so the others' stand in.", "At 2 of the converged sites and tops the run in relaxed HSE06 failed or moved away, so the HSE06 single point stands in, plus the others' mean change on relaxing."], "run_times": ["rough r²SCAN relaxations of a search, in our DFT code, 72 runs (168 atoms): 49 to 242 s each on 4 vCPUs (AMD EPYC, Intel Xeon).", "rough r²SCAN searches for saddles, from guesses or nudged elastic bands, with their descents, in our DFT code, 120 runs (169 atoms): 498 to 3,635 s each on 4 vCPUs (AMD EPYC, Intel Xeon).", "rough r²SCAN searches for saddles, from guesses or nudged elastic bands, with their descents, in our DFT code, 17 runs (169 atoms): 85 to 883 s each on 8 vCPUs (AMD EPYC, Intel Xeon).", "rough r²SCAN relaxations of a search, in our DFT code, 16 runs (168 atoms): 26 to 100 s each on 8 vCPUs (AMD EPYC, Intel Xeon).", "r²SCAN relaxation and single point, in our DFT code, 7 runs (169 atoms): 12 to 22 s each on one H200.", "single points in HSE06, DD-PBE0, HISS, with the search for lower states, in our DFT code, 17 runs (169 atoms): 37 to 82 s each on one H200.", "HSE06 relaxation and single point, in our DFT code, 7 runs (169 atoms): 23 to 37 s each on one H200.", "the whole cell's rough r²SCAN force constants, by finite differences, in our DFT code, 17 runs (169 atoms): 134 to 195 s each on one H200.", "r²SCAN saddle search and single point, in our DFT code, 10 runs (169 atoms): 13 to 29 s each on one H200.", "HSE06 saddle search and single point, in our DFT code, 10 runs (169 atoms): 30 to 110 s each on one H200.", "the molecule H₂ in each method, in our DFT code (2 atoms): 46 s on one H200.", "r²SCAN saddle search and single point, in our DFT code, 4 runs (169 atoms): 201 to 239 s each on 8 vCPUs (AMD EPYC).", "single points in HSE06, DD-PBE0, HISS, with the search for lower states, in our DFT code, 4 runs (169 atoms): 44 to 51 s each on one H100.", "the whole cell's rough r²SCAN force constants, by finite differences, in our DFT code, 4 runs (169 atoms): 154 to 207 s each on one H100.", "HSE06 saddle search and single point, in our DFT code, 3 runs (169 atoms): 33 to 44 s each on one H100."]}